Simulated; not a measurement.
{"formula": "Sm2Co17H3", "space_group": "R-3m", "property": "electric field gradients and quadrupole couplings", "method": {"name": "r²SCAN", "program": "our DFT code", "known_error": "In our tests on 74 crystals, none a known magnet or with a U, 83 quadrupole couplings lay typically 10% from the measured ones, but small ones can be far off, and in four salts with nearly degenerate d orbitals Fe's Mössbauer splittings were mostly 1.6 to 3 times too large."}, "notes": ["The gradients are for atoms at rest. Vzz is the tensor's principal value of largest size. A coupling is the size of eQVzz/h, for the isotope's tabulated quadrupole moment Q (Stone, IAEA, INDC(NDS)-0833, 2021). A site's number counts its element's sites in the structure's order.", "The gradients are those of the magnetic state, whose order, uneven filling of the orbitals or slight distortion can give a site a gradient or an asymmetry that the structure's symmetry forbids. Where it makes a site's atoms differ, the largest is given. An NQR line leaves out the hyperfine field of that order, which would split it.", "In our tests on five metals of lanthanides with 4f in the core, each relaxed in both codes, our DFT code's and VASP's gradients at atoms other than the lanthanide and Pt differed by up to a quarter, and small ones and their asymmetries by more.", "Our tests had no ²H.", "Any hyperfine field from the 4f moments of Sm is left out.", "The remaining notes are on the crystal's structure and ground state.", "Sm is calculated as trivalent, with its 4f electrons held in the core, so their moment and levels are left out. Its PAW file is pslibrary's, regenerated with an added f projector that was set by agreement with VASP.", "r²SCAN can give a metal moments that are too large, or that the real one lacks, and can choose the wrong order.", "r²SCAN puts the magnetic metals Cr, Fe and Co too low in energy beside many of their compounds, so this crystal's energy above the hull may be too high."], "caution": "Some of these results are doubtful; see the notes after them.", "values": {"sites": {"Sm": {"Vzz_1e21_V_per_m2": null}, "Co1": {"Vzz_1e21_V_per_m2": 4.75, "asymmetry": 0.0, "Vzz_axis": "along c (towards a neighbouring Co)", "isotope": "59Co", "quadrupole_coupling_size_MHz": 48.3, "highest_NQR_line_MHz": 10.3}, "Co2": {"Vzz_1e21_V_per_m2": 7.84, "asymmetry": 0.68, "Vzz_axis": "at 74° to its shortest bond (to Co)", "isotope": "59Co", "quadrupole_coupling_size_MHz": 79.7, "highest_NQR_line_MHz": 16.2}, "Co3": {"Vzz_1e21_V_per_m2": -3.24, "asymmetry": 0.17, "Vzz_axis": "along c", "isotope": "59Co", "quadrupole_coupling_size_MHz": 32.9, "highest_NQR_line_MHz": 7.04}, "Co4": {"Vzz_1e21_V_per_m2": 2.12, "asymmetry": 0.27, "Vzz_axis": "at 83° to the line to its nearest atom, an H", "isotope": "59Co", "quadrupole_coupling_size_MHz": 21.6, "highest_NQR_line_MHz": 4.59}, "H": {"Vzz_1e21_V_per_m2": -0.15, "asymmetry": 0.37, "isotope": "2H", "quadrupole_coupling_size_MHz": 0.011, "highest_NQR_line_MHz": 0.009}}}, "structure": {"cell": {"a": 8.381, "c": 12.085}, "sites": [["Sm", "6c", 0, 0, 0.3462], ["Co", "6c", 0, 0, 0.0952], ["Co", "9d", 0.5, 0, 0.5], ["Co", "18f", 0.2805, 0, 0], ["Co", "18h", 0.1629, 0.8371, 0.1819], ["H", "9e", 0.5, 0, 0]], "relaxed_in": "r²SCAN", "starting_structure": "a calculated one from the Materials Project"}, "ground_state": {"method": "r²SCAN", "program": "our DFT code", "energy_above_hull_meV_per_atom": 92, "magnetic_order_without_4f_moments": "ferromagnetic"}, "notes_on_the_results": {"notes": ["In 10²¹ V/m², Vzz comes out as +6.26 (asymmetry 0.00) at Sm. That isn't given as a value, since the 4f electrons are frozen as a round shell, which leaves out their own gradient.", "By Löwdin's projections, Co1's d orbitals hold 7.76 electrons, and dxy + dx²−y² − (dxz + dyz)/2 − dz² is +0.09, with z along the axis of Vzz; Co2's d orbitals hold 7.73 electrons, and dxy + dx²−y² − (dxz + dyz)/2 − dz² is +0.13, with z along the axis of Vzz; Co3's d orbitals hold 7.80 electrons, and dxy + dx²−y² − (dxz + dyz)/2 − dz² is −0.02, with z along the axis of Vzz. These counts move charge from anions to cations, so they compare only between sites with like neighbours, and to about 0.03 electron. A positive imbalance makes Vzz more positive, but uneven p orbitals, which aren't counted, often outweigh it.", "At H, a coarser mesh of k-points may change the gradient by up to a quarter, or by 0.04 × 10²¹ V/m² where it is small."]}, "run_times": {"this_property": ["Our DFT code, r²SCAN single point with electric field gradients, 2 runs (22 atoms, spin-polarised): 83 s (400 k-points) and 2.3 min (864 k-points) on 16 vCPUs (AMD EPYC).", "Our DFT code, r²SCAN single point (22 atoms, 400 k-points, spin-polarised): 1.7 min on 16 vCPUs (AMD EPYC).", "Together these used 87 vCPU-minutes."]}}